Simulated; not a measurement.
{"fragment": "CH2NC", "formula": "C2H2N", "face": "IrSi(011)", "about": "Part of a network of reactions for the thermal atomic layer deposition of IrSi on itself. The slab was cut from the crystal at rev-vdW-DF2's lattice (a = 5.556, b = 3.295, c = 6.265 Å), and is 7.4 Å thick, with its lowest 50% of atoms held and Si outermost. In rev-vdW-DF2 it had the lowest surface energy, by only 1 to 3%, of 38 endings of 9 low-index faces that aren't polar, each in its smallest cell, at chemical potentials midway between those of the film's equilibria with its two neighbouring solids. In rev-vdW-DF2's tests of this slab with Cl, CO and an adatom, a finer k-mesh than the energies' moved an energy of adsorption by up to 0.03 eV (1.6%), and more held layers by 0.07 eV (4.1%), where the percentages are of those energies' mean size.", "method": "Plane-wave PAW DFT. rev-vdW-DF2 made the structures and vibrations, from starts that learned potentials proposed, and r²SCAN+rVV10, optB88-vdW and RPBE are single points on those structures. optB88-vdW is close kin to rev-vdW-DF2, so their agreement shows little, and RPBE has no dispersion, so it binds large fragments too weakly. A star marks what is adsorbed. Each fragment is alone in its cell on a clean face, where a film that grows is crowded and rough. Energies are electronic, with no zero-point energy unless they say so. The slab is Ir48Si48, with its lowest 48 atoms held, in a cell of 1.57 nm² by 22.5 Å, with a dipole correction. Its k-mesh is 2×2 shifted for structures and 2×2 shifted for energies, which are extrapolated from a Gaussian smearing of 0.2 eV. Each energy had a search for lower electronic states. rev-vdW-DF2's also tested for a magnet, and the other methods have spin only where it found one. Free molecules and solids were relaxed in rev-vdW-DF2 too, in cells and meshes of their own, and each method has one cutoff for them and the slab. Atoms count as bonded within 1.22 times the sum of their covalent radii plus 0.1 Å, and hollows of different stacking aren't told apart. Wavenumbers are with the slab held still, so by the reduced mass the stretch of a bond to one of its atoms is too low, by up to about half where that atom is much the lighter.", "search": "The learned potential PET-MAD relaxed 112 starts, which were made by docking it at random sites. It then tried 64 changes to the lowest. Another learned potential relaxed 144 more starts. DFT relaxed 4 of the proposed structures.", "known_errors": ["Against 9 binding energies of H, O and small molecules on Ru, Rh and Ir, derived from measurements, the mean absolute error was 0.33 eV (29% of the mean size) in rev-vdW-DF2, 0.49 (43%) in r²SCAN+rVV10, 0.33 (29%) in optB88-vdW and 0.29 (25%) in RPBE. In rev-vdW-DF2, all of them were too strong. RPBE's error is mostly that of NH₃ and two alkanes, which it binds too weakly or not at all. In rev-vdW-DF2, 7 differences between them of over 0.2 eV (0.61 on average) were 25% off, and 100% had the right sign. So rev-vdW-DF2 missed our pass mark (0.2 eV and 25%, with differences under 50% off and 85% right in sign). Trends between faces are barely tested. No measured case had a halogen, a precursor or a large ligand, or was on Mo or a compound.", "A random 75 early fragments were searched again, about three times as hard and from another seed. In rev-vdW-DF2 that found a state over 0.1 eV lower (3% of a mean formation energy) in 6 of them, by at most 0.8 eV. The larger ones among them had had about 50 to 65 starts on PET-MAD, where later ones have 112."], "first_starts_that_became_something_else_on_PET-MAD": {"cyclo[CCH2N]*": 2}, "formation_energy_eV": {"reaction": "2 CH4(g) + NH3(g) → CH2NC* + 4.5 H2(g)", "rev-vdW-DF2": 2.85, "r²SCAN+rVV10": 3.22, "optB88-vdW": 2.8, "RPBE": 3.71, "range": "0.91 eV, 29% of their mean size (0.42 eV without RPBE)", "signs": "agree"}, "in_rev-vdW-DF2": {"bonded": "C to 2 Ir; C to 1 Si", "bonds_to_the_slab_Å": {"C1–Ir(s)": [2.01, 2.09], "C3–Si(s)": [1.94]}, "own_bonds_Å": {"C1–N2": 1.24, "N2–C3": 1.46, "C3–H4": 1.1, "C3–H5": 1.1}, "bader_charge_e": -0.84, "bader_charges_e": {"C1": 0.52, "N2": -1.18, "C3": -0.26, "H4": 0.04, "H5": 0.04}, "work_function_eV": {"clean": 4.95, "with_it": 4.91}, "d_band_centre_of_the_bonded_atoms_when_clean_eV": -2.11, "largest_move_of_a_slab_atom_Å": 0.33, "poses_and_their_eV_above_it_on_the_structures_mesh": [["C to 2 Ir; C to 1 Si", 0.0], ["C to 2 Ir; C to 1 Si", 0.08]], "structure_Å": "C1 0.00 0.00 0.91; N2 -0.63 -0.32 1.92; C3 -2.05 -0.04 2.09; H4 -2.52 -0.83 2.69; H5 -2.20 0.93 2.60; Ir(s) -0.58 1.15 -0.73; Ir(s) 1.49 -0.64 -0.28; Si(s) -2.64 0.01 0.25"}, "run_times": ["a search for a fragment's poses with the learned potential PET-MAD (101 atoms): 333 s on 16 vCPUs (AMD EPYC).", "relaxations with a learned potential, and not DFT (101 atoms): 14 s on one shared H100.", "rev-vdW-DF2 relaxation of a slab, 5 runs (96 to 101 atoms): 55 to 395 s each on 16 vCPUs (AMD EPYC, Intel Xeon).", "rev-vdW-DF2 single point on a slab, with a search for lower electronic states, 3 runs (96 to 101 atoms): 24 to 362 s each on 16 vCPUs (AMD EPYC, Intel Xeon).", "r²SCAN+rVV10 single point on a slab, with a search for lower electronic states, 2 runs (96 to 101 atoms): 126 to 562 s each on 16 vCPUs (AMD EPYC, Intel Xeon).", "optB88-vdW single point on a slab, with a search for lower electronic states, 2 runs (96 to 101 atoms): 24 to 53 s each on 16 vCPUs (AMD EPYC, Intel Xeon).", "RPBE single point on a slab, with a search for lower electronic states, 2 runs (96 to 101 atoms): 22 to 27 s each on 16 vCPUs (AMD EPYC).", "rev-vdW-DF2 force constants of an adsorbate by finite differences in the DFT code (101 atoms): 936 s on 16 vCPUs (Intel Xeon)."]}